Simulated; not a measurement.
{"subject": "a clean grain boundary", "material": "Mo (bcc)", "boundary": "Σ37 (750)[001] symmetric tilt boundary", "method": "Plane-wave PAW DFT in our DFT code, at 0 K, without vibrations or spin–orbit coupling. The cell is a periodic bicrystal of 74 atoms, with two equivalent boundaries about 14 Å apart. r²SCAN relaxed its atoms (to 0.01 eV/Å, from a shaken start in place of the program's test for saddles) and its third vector, with the other two held at r²SCAN's bulk lattice. The boundary's energy is the bicrystal's excess over the perfect crystal, on the same k-points in the plane. The work of separation is the energy to part one boundary into two faces in the same repeat, so it has no plastic work and no larger reconstruction. The faces are as the cut leaves them, and may keep part of the boundary. r²SCAN relaxed the faces on a coarser mesh, and their energy is on the bicrystal's. The values in PBEsol and RPBE are single points on r²SCAN's structures, scaled evenly to each method's own bulk volume. The bicrystal's mesh has 88 k-points, a Gaussian smearing of 0.15 eV is extrapolated to none, and the smooth cutoff's middle is 450 eV in r²SCAN, 450 eV in PBEsol and 450 eV in RPBE. The search for lower electronic states was on for these energies.", "search": "Potentials only proposed the structures. 920 trials, many with annealing, varied the grains' slide and the boundary's number of atoms, in repeats of up to 2 coincidence cells. Most ran on the learned potential NEP89, and the learned potential PET-MAD ranked the best. The first two searches, which were independent, ended on the same energy. r²SCAN relaxed 3 candidates, and this is the lowest that ended soundly, or the simplest within 0.003 J/m² plus 0.7% of it. The cut is the weakest that the potential found among 59 flat and wavy ones.", "lab_check": "This sort missed its lab check, of clean boundaries in metals. The median of three of our higher-energy boundaries stood for a polycrystal. The energies were measured hot, and ours are at 0 K. Works of separation are unchecked.", "our_tests": "These are of samples from all our crystals. Of 62 boundaries searched again, about three times as long and from other seeds, 4 fell by 3 to 5% in energy and no other by over 1%. In 30, grains 1.7 times as thick changed the energy by 1.3% on average (at most 6.5%), and the excess volume by 0.03 Å (10% of its mean). Relaxing 13 again, with no symmetry and the program's own tolerances and test for saddles, left 12 within 0.5%, while one grain of the other transformed. On six, VASP's r²SCAN was within 3% of our DFT code's in the work of separation, and in the energy within 4%, or 0.003 J/m² for a twin of 0.02.", "geometry": {"relation": "The upper grain is the lower one turned by 180° about the boundary's normal.", "disorientation_deg": 18.9, "lower_grain's_directions": {"x": "[001]", "y": "[5-70]"}, "r²SCAN_lattice_constants_A": [3.151, 3.151, 3.151], "in_series": ["symmetric tilt about [001], at 71.1° (the tilt angle, which is 0° on (100))"]}, "boundary_energy_J_m2": {"r²SCAN": 1.729, "PBEsol": 1.691, "RPBE": 1.557}, "work_of_separation_J_m2": {"r²SCAN": 4.76, "PBEsol": 5.02, "RPBE": 4.1}, "agreement": "The methods agree on the sign of the boundary's energy, and span 10% of r²SCAN's value. The methods agree on the sign of the work of separation, and span 19% of r²SCAN's value.", "r²SCAN_form": {"about": "A bond joins atoms within 3.8 Å. An atom is disturbed if its nearest shells, of twelve or more atoms, lie, as a root mean square, over a tenth of the shortest bond from their places in either grain. A hole's radius is the distance from its middle to the nearest nucleus. Counts are for one boundary.", "excess_volume_A3_per_A2": 0.17, "repeat_in_coincidence_cells": 1, "repeat's_area_A2": 42.7, "the_boundary's_plane_is": "no mirror or glide plane", "disturbed_atoms_per_nm2": 28.1, "net_bonds_missing_per_nm2": 2.3, "bonds_cut_in_separation_per_nm2": 56.2, "shortest_distances_A": {"bicrystal": {"Mo–Mo": 2.44}, "bulk": {"Mo–Mo": 2.73}}, "roomiest_hole's_radius_A": {"bicrystal": 2.03, "bulk": 1.76}}, "r²SCAN_sites": {"about": "The 12 most disturbed of the boundary's unlike sites, and then the bulk's.", "columns": ["element", "height_over_the_boundary_A", "in_each_repeat", "bonds", "shortest_bond_A", "mean_bond_A", "voronoi_volume_A3", "bader_charge_e"], "rows": [["Mo", 0.0, 1, 13, 2.47, 2.91, 15.6, -0.05], ["Mo", -0.02, 1, 16, 2.69, 3.12, 17.8, 0.09], ["Mo", 1.05, 2, 13, 2.44, 2.88, 15.4, -0.06], ["Mo", 0.0, 1, 14, 2.65, 2.93, 15.9, -0.02], ["Mo", 1.34, 2, 15, 2.61, 3.06, 17.4, 0.07], ["Mo", 2.08, 2, 13, 2.47, 2.87, 15.3, -0.06], ["Mo", 1.14, 2, 14, 2.61, 2.93, 15.8, -0.02], ["Mo", 2.54, 2, 14, 2.61, 2.96, 16.7, 0.03], ["Mo", 3.1, 2, 14, 2.51, 2.94, 15.4, -0.03], ["Mo", 2.27, 2, 14, 2.61, 2.92, 15.7, 0.0], ["Mo", 3.7, 2, 14, 2.65, 2.93, 16.0, 0.01], ["Mo", 3.39, 2, 14, 2.65, 2.91, 15.7, 0.02], ["Mo", "bulk", null, 14, 2.73, 2.91, 15.6, 0.0]]}, "r²SCAN_other_forms": [{"repeat_in_coincidence_cells": 1, "boundary_energy_J_m2": 1.856, "excess_volume_A3_per_A2": 0.18}], "r²SCAN_structure": {"about": "The relaxed bicrystal, in Cartesian Å. One boundary lies at z = 13.65, and the other at about 0.", "cell": [[3.151, 0.0, 0.0], [1.575, 13.552, 0.0], [0.0, 0.0, 27.449]], "atoms": ["Mo 1.42 4.35 0.98", "Mo 3.03 6.58 1.07", "Mo 1.37 8.72 1.26", "Mo 2.59 11.00 2.01", "Mo 4.15 13.24 2.19", "Mo 1.08 1.81 2.47", "Mo 2.84 4.03 3.03", "Mo 1.29 6.28 3.32", "Mo 2.81 8.43 3.63", "Mo 4.28 10.62 4.08", "Mo 2.68 12.86 4.42", "Mo 2.71 1.48 4.75", "Mo 1.20 3.67 5.15", "Mo 2.80 5.89 5.51", "Mo 1.21 8.07 5.87", "Mo 2.75 10.26 6.25", "Mo 4.29 12.47 6.60", "Mo 1.14 1.11 6.97", "Mo 2.75 3.31 7.33", "Mo 1.21 5.50 7.71", "Mo 2.79 7.69 8.07", "Mo 1.19 9.91 8.43", "Mo 2.72 12.10 8.82", "Mo 2.68 0.72 9.16", "Mo 1.13 2.95 9.51", "Mo 2.81 5.14 9.95", "Mo 1.28 7.30 10.26", "Mo 2.84 9.55 10.56", "Mo 4.23 11.76 11.10", "Mo 1.01 0.33 11.38", "Mo 2.60 2.57 11.58", "Mo 1.35 4.84 12.30", "Mo 3.02 6.98 12.51", "Mo 1.41 9.21 12.61", "Mo 2.38 11.53 13.63", "Mo 2.37 0.17 13.65", "Mo 0.80 2.40 13.65", "Mo 3.30 9.20 14.70", "Mo 1.69 6.97 14.79", "Mo 3.36 4.83 14.99", "Mo 2.13 2.55 15.73", "Mo 0.58 0.31 15.92", "Mo 3.65 11.74 16.19", "Mo 1.88 9.52 16.75", "Mo 3.44 7.27 17.04", "Mo 1.91 5.12 17.35", "Mo 0.45 2.93 17.80", "Mo 2.05 0.70 18.15", "Mo 2.01 12.07 18.48", "Mo 3.53 9.89 18.88", "Mo 1.93 7.67 19.23", "Mo 3.52 5.48 19.59", "Mo 1.98 3.29 19.97", "Mo 0.43 1.08 20.33", "Mo 3.58 12.44 20.70", "Mo 1.98 10.24 21.06", "Mo 3.52 8.05 21.43", "Mo 1.93 5.86 21.79", "Mo 3.53 3.64 22.15", "Mo 2.01 1.46 22.55", "Mo 2.04 12.83 22.88", "Mo 3.59 10.60 23.23", "Mo 1.92 8.41 23.67", "Mo 3.44 6.25 23.98", "Mo 1.89 4.01 24.29", "Mo 0.49 1.79 24.83", "Mo 3.72 13.22 25.11", "Mo 2.12 10.98 25.31", "Mo 3.38 8.71 26.02", "Mo 1.71 6.57 26.23", "Mo 3.32 4.34 26.34", "Mo 2.35 2.02 27.36", "Mo 2.36 13.38 27.37", "Mo 3.93 11.15 27.38"]}, "run_times": ["search for the boundary's low forms, on the learned potential NEP89 (in LAMMPS) and the learned potential PET-MAD, 2 runs: 322 to 323 s each on 16 vCPUs (AMD EPYC).", "r²SCAN relaxation of the bulk, in our DFT code (1 atoms): 12 s on 16 vCPUs (AMD EPYC).", "r²SCAN relaxation of one form of the boundary, with single points of it and of the perfect crystal, in our DFT code, 3 runs (72 to 74 atoms): 512 to 570 s each on 16 vCPUs (AMD EPYC).", "r²SCAN single points of the bicrystal and the perfect crystal, in our DFT code, 2 runs (72 to 74 atoms): 1,277 to 2,128 s each on 16 vCPUs (AMD EPYC).", "search for the weakest cut, on the learned potential PET-MAD (74 atoms): 50 s on 16 vCPUs (AMD EPYC).", "r²SCAN relaxation and single point of the cleaved cell, in our DFT code (74 atoms): 2,413 s on 16 vCPUs (AMD EPYC).", "PBEsol relaxation of the bulk, in our DFT code (1 atoms): 13 s on 16 vCPUs (AMD EPYC).", "PBEsol single points of the bicrystal and the perfect crystal, in our DFT code (74 atoms): 1,028 s on 16 vCPUs (AMD EPYC).", "PBEsol single point of the cleaved cell, in our DFT code (74 atoms): 1,725 s on 16 vCPUs (AMD EPYC).", "RPBE relaxation of the bulk, in our DFT code (1 atoms): 13 s on 16 vCPUs (AMD EPYC).", "RPBE single points of the bicrystal and the perfect crystal, in our DFT code (74 atoms): 1,033 s on 16 vCPUs (AMD EPYC).", "RPBE single point of the cleaved cell, in our DFT code (74 atoms): 833 s on 16 vCPUs (AMD EPYC)."]}